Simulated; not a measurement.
{"formula": "NiSe2", "space_group": "Pa-3", "property": "relaxed structure and ground state", "method": {"name": "PBE0", "program": "dft", "in_general": "The crystal is relaxed with density functional theory in a plane-wave PAW code, using PBE0, a hybrid functional with a quarter of exact exchange, with spin. DFT starts from a learned potential's guess (PET-MAD or PET-OMat) where that lies near the starting structure, and from the starting structure too where the guess goes far. A few collinear magnetic orders are tried wherever a moment survives, and the relaxation keeps the starting symmetry unless such an order lowers it. All this is at 0 K, for perfectly ordered crystals, without zero-point energy, spin–orbit coupling, a Hubbard U or long-range dispersion forces. Here r²SCAN relaxes each crystal first and searches its magnetic orders. PBE0 then relaxes it again on a coarser k-mesh, and its energy is corrected to the usual mesh by the change that r²SCAN shows between the two. In HSE06, where we tested it, that leaves an error of about 2 meV per atom in an insulator, and up to 20 in a metal. Where both functionals give a crystal no moments and a gap of over 0.15 eV, and r²SCAN shows that the coarser mesh displaces its structure, that is corrected in the same way.", "caveats": ["Elemental Ni's magnetic order and energy are in doubt, since its d orbitals have several states. In our tests in HSE06, a ferromagnet of lower symmetry lay 0.05 eV per atom below the cubic one that was compared."]}, "notes": ["Elemental Ni's magnetic order and energy are in doubt, since its d orbitals have several states. In our tests in HSE06, a ferromagnet of lower symmetry lay 0.05 eV per atom below the cubic one that was compared."], "caution": "Some of these results are doubtful; see the notes after them.", "values": {"volume_Å3_per_atom": 18.79, "density_g_per_cm3": 6.38, "formation_energy_eV_per_atom": -0.55, "band_gap_eV": 2.44, "least_direct_gap_eV": 2.61, "magnetic_order": "antiferromagnetic", "net_spin_moment_μB_per_formula_unit": 0.0, "largest_atomic_spin_moment_μB": 1.48}, "structure": {"cell": {"a": 6.087}, "sites": [["Ni", "4a", 0, 0, 0], ["Se", "8c", 0.3884, 0.3884, 0.3884]], "relaxed_in": "PBE0", "starting_structure": "a measured one from the Crystallography Open Database", "before_relaxation": {"space_group": "Pa-3", "cell": {"a": 5.961}, "sites": [["Ni", "4a", 0, 0, 0], ["Se", "8c", 0.38, 0.38, 0.38]]}}, "measured": ["Measured at an unlisted temperature: a = 5.961 Å (Adachi et al., Journal of the Physical Society of Japan 26, 631, 1969; COD 1537617). The relaxed volume is 6.5% larger. In the measured cell, the relaxed fractional coordinates put every atom within 0.09 Å of its measured place."], "notes_on_the_results": {"notes": ["Relaxed NiSe₂: space group Pa-3, 12 atoms in the primitive cell, 18.79 Å³ per atom, 6.38 g/cm³", "Neighbours: Ni has 6 Se at 2.55 Å [NiSe₆ octahedron, angles 86 to 94°]. Se has 1 Se at 2.35 Å and 3 Ni at 2.55 Å.", "Formation energy: −0.550 eV per atom, from fcc Ni (space group Fm-3m, antiferromagnetic in the lowest state that our search found in PBE0, unlike the real metal) and trigonal Se (space group P3_121).", "Magnetism: antiferromagnetic, with no net moment. Spins are opposed in 2/3 of the Ni–Ni pairs at 4.30 Å and in 1/3 at 6.09 Å. The moments within atomic spheres, whose radii are about 0.4 of each atom's shortest bond and so grow with it, are Ni ±1.48, Se ±0.04 μB. r²SCAN searched the magnetic orders from eight collinear starts, and its best with opposed spins was then relaxed in PBE0, as were parallel spins. In PBE0 it lies 59 meV per Ni below them. In r²SCAN itself, the best order with opposed spins lies 122 meV per Ni below parallel spins.", "This order shifts atoms by up to 0.01 Å, which is averaged out in the structure above. Before that averaging, Ni has 6 Se (2 at 2.54, 1 at 2.55 and 3 at 2.56 Å).", "r²SCAN had relaxed the crystal to 18.31 Å³ per atom.", "In our tests HSE06 gave gaps of over 1 eV to several magnetic chalcogenides of V to Ni that may really be metals. So this one's gap may be false too, and its energy and structure are less sure than usual.", "Band gap (PBE0): 2.44 eV, indirect. The least direct gap is 2.61 eV. That is in the zone of the magnetic cell, which is twice as large as the crystal's primitive cell and folds its bands. On this structure r²SCAN's gap is 0.45 eV, and its least direct gap is 0.75 eV."], "on_the_method": {"caveats": ["In our tests HSE06 gave gaps of over 1 eV to several magnetic chalcogenides of V to Ni that may really be metals. So this one's gap may be false too, and its energy and structure are less sure than usual."]}}, "run_times": {"this_calculation": ["r²SCAN single point, 7 runs: from 8 s (12 atoms, 128 k-points, light settings) to 44 s (24 atoms, 16 k-points, spin-polarised) on 4 vCPUs (Intel Xeon), summing to 2.3 min.", "r²SCAN single point, 12 runs (spin-polarised): from 11 s (12 atoms, 128 k-points, light settings) to 86 s (24 atoms, 216 k-points) on 16 vCPUs, summing to 7.2 min.", "r²SCAN relaxation, 4 runs (spin-polarised): from 11 s to 68 s (both of those: 12 atoms, 250 k-points, 5 steps) on 16 vCPUs, summing to 2.4 min.", "PBE0 single point (24 atoms, 16 k-points, spin-polarised): 2.8 min on 32 vCPUs (Intel Xeon).", "PBE0 single point, 2 runs (spin-polarised): 34 s (12 atoms, 32 k-points) and 82 s (24 atoms, 18 k-points) on 16 vCPUs (AMD EPYC).", "PBEsol+U single point, 9 runs (spin-polarised): from 11 s to 35 s (both of those: 24 atoms, 8 k-points) on 4 vCPUs (Intel Xeon), summing to 3.4 min.", "PBEsol+U search for the lowest filling of the orbitals, 2 runs (spin-polarised, light settings): 63 s (24 atoms, 8 k-points) and 5.0 min (12 atoms, 3×3×3 k-mesh) on 4 vCPUs (Intel Xeon).", "PBE0 single point (24 atoms, 16 k-points, spin-polarised): 5.8 min on 32 vCPUs (Intel Xeon).", "PBEsol+U single point, 4 runs (12 atoms, 3×3×3 k-mesh, spin-polarised): 24 s to 1.9 min each on 4 vCPUs (Intel Xeon), summing to 4.7 min.", "PBE0 single point, with its SCF unconverged, 2 runs (12 atoms, 32 k-points, spin-polarised): 1.8 to 3.5 min each on 16 vCPUs (Intel Xeon).", "PBE0 relaxation (24 atoms, 16 k-points, spin-polarised, 5 steps): 3.8 min on 32 vCPUs (Intel Xeon).", "PBE0 relaxation (12 atoms, 32 k-points, spin-polarised, 5 steps): 1.9 min on 16 vCPUs (Intel Xeon).", "r²SCAN single point with band energies, 3 runs (24 atoms, 100 k-points, spin-polarised): from 62 s (bands at 8 k-points) to 2.4 min (bands at 85 k-points) on 16 vCPUs (Intel Xeon), summing to 5.8 min.", "PBE0 single point with band energies (24 atoms, 18 k-points, bands at 6 k-points, spin-polarised): 2.5 min on 32 vCPUs (Intel Xeon).", "Together these used 16 vCPU-hours."]}}